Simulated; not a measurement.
{"formula": "LiWF6", "space_group": "P-1", "property": "electric field gradients and quadrupole couplings", "method": {"name": "r²SCAN+U (U = 3 eV on W)", "program": "dft", "known_error": "In our tests on 74 crystals, none a known magnet or with a U, 83 quadrupole couplings lay typically 10% from the measured ones, but small ones can be far off, and in four salts with nearly degenerate d orbitals Fe's Mössbauer splittings were mostly 1.6 to 3 times too large."}, "notes": ["The gradients are for atoms at rest. Vzz is the tensor's principal value of largest size. A coupling is the size of eQVzz/h, for the isotope's tabulated quadrupole moment Q (Stone, IAEA, INDC(NDS)-0833, 2021). A site's number counts its element's sites in the structure's order.", "Spin–orbit coupling is left out, which can move the gradients at and beside W. In our tests it moved some heavy elements' by next to nothing, and Bi's in Bi₂Se₃ by over half.", "We haven't compared a gradient at W with measurement, so the known error doesn't cover it.", "The gradients are those of the magnetic state, whose order, uneven filling of the orbitals or slight distortion can give a site a gradient or an asymmetry that the structure's symmetry forbids. Where it makes a site's atoms differ, the largest is given. An NQR line leaves out the hyperfine field of that order, which would split it.", "The remaining notes are on the crystal's structure and ground state.", "The gap in r²SCAN+U may be too narrow, but a U on Mo or W can also open a gap in a crystal that is really a metal.", "The magnetic orders were compared without spin–orbit coupling, which is strong on W, and can change which is lowest.", "r²SCAN+U can choose the wrong magnetic order, or give one to a crystal that really has none.", "A U can give moments to a compound with one d electron that really has none, as it does the metal SrVO₃, and VO₂, whose ions really pair."], "caution": "The crystal's structure or ground state is in some doubt; see the notes after the results.", "structure": {"cell": {"a": 5.081, "b": 5.014, "c": 5.333, "alpha": 64.19, "beta": 63.65, "gamma": 61.81}, "sites": [["Li", "1a", 0, 0, 0], ["W", "1h", 0.5, 0.5, 0.5], ["F", "2i", 0.1359, 0.7393, 0.7392], ["F", "2i", 0.2573, 0.6359, 0.2506], ["F", "2i", 0.3676, 0.1493, 0.7439]], "relaxed_in": "r²SCAN+U (U = 3 eV on W)", "starting_structure": "a calculated one from the Alexandria database"}, "values": {"sites": {"Li": {"Vzz_1e21_V_per_m2": 0.025, "asymmetry": 0.58, "Vzz_axis": "towards a neighbouring F", "isotope": "7Li", "quadrupole_coupling_size_MHz": 0.024, "highest_NQR_line_MHz": 0.013}, "W": {"Vzz_1e21_V_per_m2": -29.8, "asymmetry": 0.34}, "F1": {"Vzz_1e21_V_per_m2": 8.38, "asymmetry": 0.44}, "F2": {"Vzz_1e21_V_per_m2": 8.44, "asymmetry": 0.47}, "F3": {"Vzz_1e21_V_per_m2": 7.98, "asymmetry": 0.46}}}, "ground_state": {"method": "r²SCAN+U", "program": "dft", "energy_above_hull_meV_per_atom": 0, "magnetic_order": "ferromagnetic", "kind_of_order_is_decided_in_this_method": false}, "notes_on_the_results": {"notes": ["The remaining notes are on the crystal's structure and ground state.", "The magnetic order is undecided, since the lowest states are too close to rank with confidence.", "The gap depends on the order: in r²SCAN+U and on the same k-points, another state, with opposed spins and no net moment, has a gap that is 0.08 eV wider.", "The electrons with a U may settle in several states, and this is the lowest that a search found in this cell."]}, "run_times": {"this_property": ["r²SCAN+U single point with electric field gradients (8 atoms, 384 k-points, spin-polarised): 24 s on 16 vCPUs (Intel Xeon)."]}}